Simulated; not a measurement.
{"formula": "Au3Zn2Sn2", "space_group": "C2/m", "property": "Mössbauer parameters", "of": {"nucleus": "119Sn"}, "method": {"name": "r²SCAN", "program": "dft", "known_error": "In our tests its isomer shifts missed 27 measured ones by 0.12 mm/s on average, and its splittings were typically a quarter off, and too large for tin(II)."}, "notes": ["The parameters are for atoms at rest. Velocities are for the γ ray of 23.87 keV. The splitting has the sign of eQVzz, for the excited level's tabulated quadrupole moment Q of −132 mb (Stone, IAEA, INDC(NDS)-0833, 2021).", "The isomer shift is against CaSnO₃ or SnO₂, from the density at the nucleus by a straight line that is fitted to the measured shifts of 27 sites. How well it ranks similar crystals hasn't been tested.", "Spin–orbit coupling is left out, which can move the gradients at and beside Au and Sn. In our tests it moved some heavy elements' by next to nothing, and Bi's in Bi₂Se₃ by over half."], "caution": "The crystal's structure or ground state is in some doubt; see the notes after the results.", "values": {"sites": {"Sn": {"isomer_shift_mm_per_s": 2.72, "quadrupole_splitting_mm_per_s": -0.41, "Vzz_1e21_V_per_m2": 4.95, "asymmetry": 0.01, "Vzz_axis": "at 62° to its shortest bond (to Au)"}}}, "structure": {"cell": {"a": 7.456, "b": 4.321, "c": 10.168, "beta": 119.39}, "sites": [["Au", "2a", 0, 0, 0], ["Au", "4i", 0.1873, 0, 0.7841], ["Zn", "4i", 0.4075, 0, 0.1097], ["Sn", "4i", 0.2469, 0, 0.3653]], "relaxed_in": "r²SCAN", "starting_structure": "a calculated one from the Alexandria database"}, "ground_state": {"method": "r²SCAN", "program": "dft", "energy_above_hull_meV_per_atom": 61, "magnetic_order": "none"}, "notes_on_the_results": {"notes": ["At Sn, a coarser mesh of k-points changes the quadrupole splitting by 0.03 mm/s.", "By Löwdin's projections, Sn's valence shell holds 1.77 s and 2.65 p electrons, of which the p orbital along the axis of Vzz holds 0.87 electrons, and the two across it 0.89 each on average. These counts move charge from anions to cations, so they compare only between sites with like neighbours, and to about 0.03 electron. In our tests an imbalance of under 0.2 electron followed the gradient poorly. In a few test crystals an s electron was worth about +3.6 mm/s of shift, and a p electron −0.4.", "The remaining notes are on the crystal's structure and ground state.", "The crystal's relaxation moved far from the starting structure.", "The crystal's structure is within 0.1 Å of space group R-3m."]}, "run_times": {"this_property": ["r²SCAN single point with electric field gradients, 2 runs (7 atoms): 19 s (1,350 k-points) and 32 s (2,888 k-points) on 16 vCPUs (AMD EPYC).", "r²SCAN single point (7 atoms, 640 k-points): 32 s on 16 vCPUs (AMD EPYC).", "Together these used 22 vCPU-minutes."]}}